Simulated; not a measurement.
{"formula": "Y5AlSi2", "space_group": "I4/mcm", "property": "magnetic moments under pressure", "method": {"name": "r²SCAN, from cells of slightly less and more volume with the shape and atoms relaxed, at 0 K", "program": "dft", "known_error": "In our tests of r²SCAN on three strongly magnetic metals, the net moment's fall with pressure was within 12% of the measured one in two of them, but three times too small in YFe₂, and in 29 crystals whose d ln m/d ln V was 1 or more, another meta-GGA found no magnetic order in half, and typically differed by a factor of two in the rest."}, "caution": "The crystal's structure or ground state is in some doubt; see the notes after the results.", "structure": {"cell": {"a": 7.672, "c": 13.869}, "sites": [["Y", "4c", 0, 0, 0], ["Y", "16l", 0.1685, 0.6685, 0.1407], ["Al", "4a", 0, 0, 0.25], ["Si", "8h", 0.3714, 0.8714, 0]], "relaxed_in": "r²SCAN", "starting_structure": "a calculated one from the Alexandria database"}, "values": {"log_moment_slope_with_log_volume": 3.19, "hydrostatic_bulk_modulus_GPa": 57.8}, "ground_state": {"method": "r²SCAN", "program": "dft", "energy_above_hull_meV_per_atom": 19, "magnetic_order": "ferromagnetic", "kind_of_order_is_decided_in_this_method": false}, "notes_on_the_results": {"notes": ["With 2% less and more volume (steps of 0.02 in ln V), and the shape and atoms relaxed, in the same magnetic order, the pressure changes by +1.24 and −1.07 GPa, which is a bulk modulus of 57.8 GPa. Each 1% of volume changes a by 0.39% and c by 0.22%.", "The integral of the spin density's size, which is 0.09 μB per atom, changes by −6.41% when squeezed and by +6.34% when stretched, so d ln m/d ln V is 3.19. The net moment changes by −0.064 and +0.050 μB per formula unit.", "The remaining notes are on the crystal's structure and ground state.", "The magnetic order is undecided, since a rougher run with opposed spins, which are slight within the atomic spheres, ended near or below parallel spins and wasn't followed up. DFT often gives a metal weak moments that the real one lacks, so this one's may not be real."]}, "run_times": {"this_property": ["r²SCAN relaxation in a fixed cell, 7 runs (16 atoms, 245 k-points, spin-polarised): from 28 s (1 step) to 84 s (5 steps) on 16 vCPUs (Intel Xeon), summing to 6.3 min."]}}